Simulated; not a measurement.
{"formula": "Ni2AgGa", "space_group": "P4/mmm", "property": "relaxed structure and formation energy", "method": {"name": "r²SCAN", "program": "dft", "known_error": "On alloys and other crystals with few anions or none in our tests, it missed measured formation enthalpies by 0.05 eV per atom and volumes by 1.5% on average. Its competing phases and elements may have used any of our builds. Put on one zero, their energies agreed within 0.13 meV per atom in nine of ten, but about one magnetic run in fifty ended in another state."}, "notes": ["A learned potential took the relaxation's first steps, and DFT finished it. No distortion of lower symmetry was looked for, except any that an order of spins or orbitals brings, so the crystal may be unstable against one.", "The hull is built from a list of measured and predicted phases of these elements, in the same method. Most of those were relaxed by a learned potential and then loosely by DFT, which in a few left the potential's cell as it was.", "In our tests the cohesive energies of 22 transition metals missed by 0.4 eV per atom on average, and a compound carries its elements' errors in proportion.", "The states at the Fermi level are averaged over about 0.1 eV.", "The formation energy is relative to ferromagnetic fcc Ni, fcc Ag and α-Ga.", "Our list of phases has no other structure of this formula, so none was compared."], "structure": {"cell": {"a": 3.847, "c": 3.462}, "sites": [["Ni", "2e", 0, 0.5, 0.5], ["Ag", "1a", 0, 0, 0], ["Ga", "1c", 0.5, 0.5, 0]], "relaxed_in": "r²SCAN", "before_relaxation": {"source": "a calculated one from the Alexandria database", "space_group": "P4/mmm", "cell": {"a": 3.894, "c": 3.52}, "sites": [["Ni", "2e", 0, 0.5, 0.5], ["Ag", "1a", 0, 0, 0], ["Ga", "1c", 0.5, 0.5, 0]]}}, "values": {"formation_energy_eV_per_atom": -0.051, "energy_above_hull_meV_per_atom": 198, "cohesive_energy_eV_per_atom": 3.81, "band_gap_eV": 0.0, "states_at_fermi_level_per_eV_per_atom": 0.25, "unenhanced_sommerfeld_coefficient_mJ_per_K2_per_mol_of_atoms": 0.6, "density_g_per_cm3": 9.56, "volume_Å3_per_atom": 12.81, "magnetic_order": "none", "dimensions_of_bonding": 3, "is_polar": false, "nearest_neighbours_Å": {"Ni–Ag": 2.59, "Ni–Ga": 2.59}, "neighbours": {"Ni": "4 Ag at 2.59 Å, 4 Ga at 2.59 Å and 4 Ni at 2.72 Å [cuboctahedron]", "Ag": "8 Ni at 2.59 Å and 4 Ga at 2.72 Å [cuboctahedron]", "Ga": "8 Ni at 2.59 Å and 4 Ag at 2.72 Å [cuboctahedron]"}, "shortest_distances_of_other_pairs_Å": {"Ag–Ag": 3.46, "Ga–Ga": 3.46}, "lowest_mixture_of_other_formulas": [{"formula": "Ni2Ga", "space_group": "Pmma", "share_of_atoms": 0.75, "formation_energy_eV_per_atom": -0.333, "structure_is_by_analogy": true}, {"formula": "Ag", "share_of_atoms": 0.25}], "energy_above_that_mixture_meV_per_atom": 198}, "notes_on_the_results": {"notes": ["No lower state came from starting with parallel spins.", "Its electrons could fill whole bands, but these overlap the next by at least 0.77 eV."]}, "run_times": {"relaxation_and_ground_state": ["The learned potential PET-OMat, first guess at the structure, which DFT may not use (4 atoms): 12 s on 4 vCPUs (AMD EPYC).", "r²SCAN single point, 4 runs (4 atoms): from 6 s (588 k-points, light settings) to 10 s (588 k-points, spin-polarised, light settings) on 4 vCPUs (Intel Xeon), summing to 35 s.", "r²SCAN relaxation (4 atoms, 686 k-points, 5 steps): 17 s on 4 vCPUs (Intel Xeon).", "r²SCAN relaxation (4 atoms, 4,056 k-points, 6 steps): 19 s on 16 vCPUs (Intel Xeon).", "r²SCAN single point with band energies (4 atoms, 784 k-points, bands at 356 k-points): 13 s on 4 vCPUs (Intel Xeon).", "Together these used 10 vCPU-minutes."]}}